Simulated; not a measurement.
{"formula": "Rb3Tl2NpSe6", "space_group": "C2/m", "property": "Mössbauer parameters", "of": {"nucleus": "237Np"}, "method": {"name": "r²SCAN+rVV10", "program": "dft", "known_error": "In our tests its isomer shifts missed 6 measured ones by 6 mm/s on average, of a range of 92."}, "notes": ["The parameters are for atoms at rest. They are calculated with harder PAW data than usual. Velocities are for the γ ray of 59.54 keV. The coupling is eQVzz, for the ground level's tabulated quadrupole moment Q of +3886 mb (Stone, IAEA, INDC(NDS)-0833, 2021).", "The isomer shift is against NpAl₂, from the density at the nucleus by a straight line that is fitted to the measured shifts of 6 sites. So few sites, of which only one is in a metal, make the known error itself unsure. The one of Np(VI) was missed by 16 mm/s when it was left out of the fit. We haven't compared this nucleus's calculated couplings with measured ones.", "Spin–orbit coupling is left out, which can move the gradients at and beside Tl and Np. In our tests it moved some heavy elements' by next to nothing, and Bi's in Bi₂Se₃ by over half.", "The gradients are those of the magnetic state, whose order, uneven filling of the orbitals or slight distortion can give a site a gradient or an asymmetry that the structure's symmetry forbids.", "The remaining notes are on the crystal's structure and ground state.", "A partly filled 5f shell has several states in r²SCAN, and a calculation can end in one that is up to 0.1 eV per atom above the lowest, with another gap and another ranking of the magnetic orders.", "The ground state's moments on neptunium are the spins alone, without the orbital moments that spin–orbit coupling brings. The real moments on neptunium, and their order, may be quite different, or they may vanish.", "r²SCAN puts the filled 5f levels of neptunium too high and the empty ones too low, which can close a gap, and then makes its magnetic order unreliable.", "r²SCAN+rVV10 can give a metal moments that are too large, or that the real one lacks, and can choose the wrong order."], "values": {"sites": {"Np": {"isomer_shift_mm_per_s": -3, "quadrupole_coupling_mm_per_s": null}}}, "structure": {"cell": {"a": 7.366, "b": 12.77, "c": 8.27, "beta": 107.05}, "sites": [["Rb", "2a", 0, 0, 0], ["Rb", "4g", 0, 0.3262, 0], ["Tl", "4h", 0, 0.165, 0.5], ["Np", "2d", 0, 0.5, 0.5], ["Se", "4i", 0.2489, 0, 0.7036], ["Se", "8j", 0.2268, 0.3397, 0.6988]], "relaxed_in": "r²SCAN+rVV10", "starting_structure": "a calculated one from the Alexandria database"}, "ground_state": {"method": "r²SCAN+rVV10", "program": "dft", "energy_above_hull_meV_per_atom": 79, "magnetic_order": "ferromagnetic", "kind_of_order_is_decided_in_this_method": false}, "notes_on_the_results": {"notes": ["At Np the calculation gives a quadrupole coupling eQVzz of +2.52 mm/s, from Vzz = +1.29 at 50° to its shortest bond (to Se) and η = 0.93 (a coarser mesh of k-points changes it by 0.18 mm/s), with Vzz in 10²¹ V/m².", "No quadrupole coupling is given as a value, since the f shell may be partly filled, and this calculation can't be relied on for which of its orbitals are filled.", "No hyperfine field is given, since at Np it usually comes mostly from the 5f electrons' orbital moment, which needs spin–orbit coupling."]}, "run_times": {"this_property": ["r²SCAN+rVV10 single point with electric field gradients, with its SCF unconverged (24 atoms, 280 k-points, spin-polarised, 800 eV cutoff): 79 min on 32 vCPUs (Intel Xeon).", "r²SCAN+rVV10 single point with electric field gradients, 2 runs (24 atoms, spin-polarised, 800 eV cutoff): 26 min (140 k-points) and 1.9 h (280 k-points) on 32 vCPUs (Intel Xeon).", "Together these used 118 vCPU-hours."]}}